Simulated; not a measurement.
{"formula": "MnSb2S4", "space_group": "Pnma", "property": "electric field gradients and quadrupole couplings", "method": {"name": "r²SCAN", "program": "dft", "known_error": "In our tests on 74 crystals, none a known magnet or with a U, 83 quadrupole couplings lay typically 10% from the measured ones, but small ones can be far off, and in four salts with nearly degenerate d orbitals Fe's Mössbauer splittings were mostly 1.6 to 3 times too large."}, "notes": ["The gradients are for atoms at rest. Vzz is the tensor's principal value of largest size. A coupling is the size of eQVzz/h, for the isotope's tabulated quadrupole moment Q (Stone, IAEA, INDC(NDS)-0833, 2021). A site's number counts its element's sites in the structure's order.", "Spin–orbit coupling is left out, which can move the gradients at and beside Sb. In our tests it moved some heavy elements' by next to nothing, and Bi's in Bi₂Se₃ by over half.", "The gradients are those of the magnetic state, whose order, uneven filling of the orbitals or slight distortion can give a site a gradient or an asymmetry that the structure's symmetry forbids. Where it makes a site's atoms differ, the largest is given. An NQR line leaves out the hyperfine field of that order, which would split it.", "The remaining notes are on the crystal's structure and ground state.", "A real form can lie above another if it is made at high pressure or temperature. DFT can also misrank two forms, as r²SCAN puts rutile above anatase, and hcp Co above bcc.", "A non-collinear magnetic order, of which none was calculated, may be lower.", "r²SCAN can choose the wrong magnetic order, or give one to a crystal that really has none."], "caution": "The crystal's structure or ground state is in some doubt; see the notes after the results.", "structure": {"cell": {"a": 11.601, "b": 3.811, "c": 14.648}, "sites": [["Mn", "4c", 0.1838, 0.25, 0.1644], ["Sb", "4c", 0.0412, 0.25, 0.6183], ["Sb", "4c", 0.3583, 0.25, 0.4433], ["S", "4c", 0.0744, 0.25, 0.3149], ["S", "4c", 0.1964, 0.25, 0.7284], ["S", "4c", 0.2735, 0.25, 0.007], ["S", "4c", 0.4547, 0.25, 0.5948]], "relaxed_in": "r²SCAN", "starting_structure": "a measured one from the Crystallography Open Database"}, "values": {"sites": {"Mn": {"Vzz_1e21_V_per_m2": 1.13, "asymmetry": 0.27, "isotope": "55Mn", "quadrupole_coupling_size_MHz": 9.02, "highest_NQR_line_MHz": 2.67}, "Sb1": {"Vzz_1e21_V_per_m2": -26.2, "asymmetry": 0.08, "Vzz_axis": "at 35° to its shortest bond (to S)", "isotope": "121Sb", "quadrupole_coupling_size_MHz": 344, "highest_NQR_line_MHz": 103}, "Sb2": {"Vzz_1e21_V_per_m2": -19.4, "asymmetry": 0.15, "Vzz_axis": "at 22° to its shortest bond (to S)", "isotope": "121Sb", "quadrupole_coupling_size_MHz": 254, "highest_NQR_line_MHz": 75.9}, "S1": {"Vzz_1e21_V_per_m2": -16.3, "asymmetry": 0.33, "isotope": "33S", "quadrupole_coupling_size_MHz": 27.3, "highest_NQR_line_MHz": 13.9}, "S2": {"Vzz_1e21_V_per_m2": 12.3, "asymmetry": 0.16, "isotope": "33S", "quadrupole_coupling_size_MHz": 20.6, "highest_NQR_line_MHz": 10.4}, "S3": {"Vzz_1e21_V_per_m2": -10.3, "asymmetry": 0.05, "isotope": "33S", "quadrupole_coupling_size_MHz": 17.2, "highest_NQR_line_MHz": 8.62}, "S4": {"Vzz_1e21_V_per_m2": 8.33, "asymmetry": 0.31, "isotope": "33S", "quadrupole_coupling_size_MHz": 14.0, "highest_NQR_line_MHz": 7.1}}}, "ground_state": {"method": "r²SCAN", "program": "dft", "energy_above_hull_meV_per_atom": 12, "magnetic_order": "antiferromagnetic"}, "notes_on_the_results": {"notes": ["By Löwdin's projections, Sb1's p orbital along the axis of Vzz holds 0.97 electrons, and the two across it 0.74 each on average; Sb2's p orbital along the axis of Vzz holds 0.87 electrons, and the two across it 0.73 each on average. These counts move charge from anions to cations, so they compare only between sites with like neighbours, and to about 0.03 electron. In our tests such counts followed large changes of a gradient, but not always those of about 10%.", "The remaining notes are on the crystal's structure and ground state.", "Another structure of this formula, one from the Materials Project in space group C2/m, lies 9 meV per atom below the crystal.", "Without a U, the gap in r²SCAN of a compound with moments on an open d shell can be several times too narrow."]}, "run_times": {"this_property": ["r²SCAN single point with electric field gradients (56 atoms, 45 k-points, spin-polarised): 2.4 min on 16 vCPUs (AMD EPYC).", "r²SCAN single point (56 atoms, 45 k-points, spin-polarised): 3.4 min on 16 vCPUs (AMD EPYC).", "Together these used 94 vCPU-minutes."]}}